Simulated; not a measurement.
{"formula": "BaCa3S4", "space_group": "P6_3/mmc", "property": "infrared spectrum", "method": {"name": "r²SCAN+rVV10, from the harmonic vibrations at Γ and the Born charges, with the response to a field in r²SCAN", "program": "dft", "known_error": "In our tests of r²SCAN on 200 measured infrared and Raman lines of 41 crystals, half of the frequencies were within 1.6% and nine in ten within 7%, soft ones worst, but no intensity was compared with a measurement."}, "notes": ["By symmetry, the optical modes are 3A1g + 3E1g + 4E2g, seen in Raman spectra alone; 4A2u + 4E1u, seen in infrared spectra alone; and 4B1g + 4B2u + 4E2u, seen in neither.", "Only a few kinds of bond are examined in naming a mode's motion, so it may also stretch others.", "The lines are at their harmonic, transverse frequencies. Stability away from Γ wasn't calculated. Intensities are areas, averaged over directions and for a mole of the formula as it's written. A relative one has the largest as 100, and is null where symmetry forbids the line. Brackets give the direction of the field that is absorbed. Only the main shares of the kinetic energy are given.", "The remaining notes are on the crystal's structure and ground state.", "The gap in r²SCAN+rVV10 is typically 20 to 30% too narrow, by our tests."], "values": {"infrared_active_lines": 8, "strongest_line_cm-1": 221, "its_intensity_km_per_mol": 1968, "total_intensity_km_per_mol": 3405, "highest_polar_longitudinal_frequency_cm-1": 337, "lines": [{"frequency_cm-1": 41, "symmetry": "E2g", "relative_intensity": null, "raman_active": true, "kinetic_energy": "Ba 65%, S 22%"}, {"frequency_cm-1": 49, "symmetry": "E2u", "relative_intensity": null, "raman_active": false, "kinetic_energy": "Ca 56%, S 44%"}, {"frequency_cm-1": 61, "symmetry": "B1g", "relative_intensity": null, "raman_active": false, "kinetic_energy": "Ba 62%, S 24%"}, {"frequency_cm-1": 79, "symmetry": "E1u (⊥ c)", "relative_intensity": 0, "raman_active": false, "kinetic_energy": "Ba 49%, Ca 29%, S 22%"}, {"frequency_cm-1": 82, "symmetry": "B2u", "relative_intensity": null, "raman_active": false, "kinetic_energy": "Ca 55%, S 45%"}, {"frequency_cm-1": 96, "symmetry": "E1g", "relative_intensity": null, "raman_active": true, "kinetic_energy": "Ca 59%, S 41%"}, {"frequency_cm-1": 114, "symmetry": "E2g", "relative_intensity": null, "raman_active": true, "kinetic_energy": "Ca 50%, Ba 28%, S 22%"}, {"frequency_cm-1": 122, "symmetry": "A2u (∥ c)", "relative_intensity": 1, "raman_active": false, "kinetic_energy": "Ba 46%, S 32%, Ca 22%"}, {"frequency_cm-1": 137, "symmetry": "E2u", "relative_intensity": null, "raman_active": false, "kinetic_energy": "Ca 69%, S 31%"}, {"frequency_cm-1": 145, "symmetry": "E1u (⊥ c)", "relative_intensity": 0, "raman_active": false, "kinetic_energy": "Ca 74%, S 16%"}, {"frequency_cm-1": 158, "symmetry": "A1g", "relative_intensity": null, "raman_active": true, "kinetic_energy": "Ca 54%, S 46%"}, {"frequency_cm-1": 185, "symmetry": "B1g", "relative_intensity": null, "raman_active": false, "kinetic_energy": "Ca 40%, S 33%, Ba 27%"}, {"frequency_cm-1": 191, "symmetry": "E1g", "relative_intensity": null, "raman_active": true, "kinetic_energy": "S 97%"}, {"frequency_cm-1": 197, "symmetry": "E2g", "relative_intensity": null, "raman_active": true, "kinetic_energy": "S 95%"}, {"frequency_cm-1": 200, "symmetry": "E2u", "relative_intensity": null, "raman_active": false, "kinetic_energy": "S 68%, Ca 32%", "motion": "stretches Ca–S"}, {"frequency_cm-1": 206, "symmetry": "E1u (⊥ c)", "relative_intensity": 11, "raman_active": false, "kinetic_energy": "S 72%, Ca 23%", "motion": "stretches Ca–S"}, {"frequency_cm-1": 210, "symmetry": "A2u (∥ c)", "relative_intensity": 47, "raman_active": false, "kinetic_energy": "S 62%, Ca 30%"}, {"frequency_cm-1": 215, "symmetry": "E1g", "relative_intensity": null, "raman_active": true, "kinetic_energy": "S 62%, Ca 38%", "motion": "stretches Ca–S"}, {"frequency_cm-1": 217, "symmetry": "E2g", "relative_intensity": null, "raman_active": true, "kinetic_energy": "S 61%, Ca 37%", "motion": "stretches Ca–S"}, {"frequency_cm-1": 221, "symmetry": "E2u", "relative_intensity": null, "raman_active": false, "kinetic_energy": "S 57%, Ca 43%", "motion": "stretches Ca–S"}, {"frequency_cm-1": 221, "symmetry": "E1u (⊥ c)", "relative_intensity": 100, "raman_active": false, "kinetic_energy": "S 57%, Ca 43%", "motion": "stretches Ca–S"}, {"frequency_cm-1": 223, "symmetry": "B2u", "relative_intensity": null, "raman_active": false, "kinetic_energy": "Ca 53%, S 47%"}, {"frequency_cm-1": 250, "symmetry": "A2u (∥ c)", "relative_intensity": 13, "raman_active": false, "kinetic_energy": "Ca 76%, S 17%", "motion": "stretches Ca–S"}, {"frequency_cm-1": 268, "symmetry": "A1g", "relative_intensity": null, "raman_active": true, "kinetic_energy": "S 99%"}, {"frequency_cm-1": 277, "symmetry": "B1g", "relative_intensity": null, "raman_active": false, "kinetic_energy": "S 87%"}, {"frequency_cm-1": 307, "symmetry": "B2u", "relative_intensity": null, "raman_active": false, "kinetic_energy": "S 53%, Ca 47%", "motion": "stretches Ca–S"}, {"frequency_cm-1": 312, "symmetry": "A2u (∥ c)", "relative_intensity": 0, "raman_active": false, "kinetic_energy": "S 56%, Ca 41%", "motion": "stretches Ca–S"}, {"frequency_cm-1": 327, "symmetry": "A1g", "relative_intensity": null, "raman_active": true, "kinetic_energy": "S 54%, Ca 46%", "motion": "stretches Ca–S"}, {"frequency_cm-1": 328, "symmetry": "B1g", "relative_intensity": null, "raman_active": false, "kinetic_energy": "S 56%, Ca 42%", "motion": "stretches Ca–S"}, {"frequency_cm-1": 335, "symmetry": "B2u", "relative_intensity": null, "raman_active": false, "kinetic_energy": "S 55%, Ca 45%", "motion": "stretches Ca–S"}]}, "structure": {"cell": {"a": 4.103, "c": 27.334}, "sites": [["Ba", "2c", "1/3", "2/3", 0.25], ["Ca", "2a", 0, 0, 0], ["Ca", "4f", "1/3", "2/3", 0.6179], ["S", "4e", 0, 0, 0.1765], ["S", "4f", "1/3", "2/3", 0.059]], "relaxed_in": "r²SCAN+rVV10", "starting_structure": "a calculated one from the Alexandria database"}, "ground_state": {"method": "r²SCAN+rVV10", "program": "dft", "energy_above_hull_meV_per_atom": 40, "magnetic_order": "none"}, "notes_on_the_results": {"notes": ["The Born charges, as means over directions and each element's atoms, are 2.43 for Ba, 2.36 for Ca and −2.38 for S."]}, "run_times": {"this_property": ["r²SCAN+rVV10 finite-difference Γ-point phonons with their ground state (16 atoms, 36 k-points): 46 s on 16 vCPUs (Intel Xeon).", "r²SCAN DFPT permittivity and Born charges with their ground state (16 atoms, 36 k-points, further k-points of its own for the field's response): 18 s on 16 vCPUs (Intel Xeon).", "Together these used 17 vCPU-minutes."]}}